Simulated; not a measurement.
{"material": "amorphous W₆₅Si₃₅", "nominal_atomic_percent": {"Si": 35.0, "W": 65.0}, "how_its_cells_were_made": "The learned potential PET-MAD-S 1.6 cooled 6 melts of about 100 atoms (starting temperature 2800 to 3200 K) at 31 to 35 K/ps, with its pressure corrected to DFT's, to 45% of their starting temperature, and then to 300 K in a few ps. VASP, in r²SCAN at one k-point, without spin, then relaxed each glass's atoms and volume at 0 K. So fast a quench leaves more disorder than a real glass has, and the composition may really crystallise or unmix.", "cell": "Number 3 of 5. One cell's values scatter about the glass's.", "atoms_in_the_cell": {"Si": 35, "W": 65}, "structure": {"method": "A learned potential's quench, relaxed in r²SCAN by VASP.", "cubic_cell_side_angstrom": 11.46, "positions_angstrom": {"Si": [[2.48, 7.43, 6.43], [10.54, 10.79, 0.21], [10.48, 9.35, 3.74], [9.64, 4.3, 10.28], [7.24, 5.64, 3.38], [4.47, 0.42, 1.2], [0.77, 1.93, 1.3], [11.07, 6.23, 1.68], [9.31, 2.3, 2.43], [3.66, 7.64, 3.45], [7.07, 4.43, 9.38], [6.85, 7.66, 11.33], [8.85, 2.09, 9.12], [10.24, 5.85, 5.48], [9.46, 10.67, 6.64], [1.41, 6.44, 10.79], [1.48, 9.86, 3.03], [4.17, 3.19, 3.89], [0.67, 7.49, 8.25], [3.41, 7.71, 10.11], [3.93, 1.41, 8.7], [7.23, 6.58, 8.3], [2.23, 4.05, 10.16], [8.15, 0.06, 10.95], [5.28, 6.12, 5.12], [2.25, 8.61, 0.77], [4.38, 11.13, 5.07], [10.7, 2.08, 4.6], [6.55, 10.47, 3.25], [3.49, 4.32, 6.15], [8.77, 7.09, 1.02], [3.91, 5.13, 0.41], [9.87, 8.85, 8.58], [2.5, 5.26, 4.07], [6.86, 2.65, 5.44]], "W": [[8.17, 4.29, 7.06], [4.12, 9.96, 2.62], [0.01, 4.53, 3.63], [7.69, 11.14, 8.56], [1.68, 11.05, 0.84], [8.87, 9.08, 10.8], [6.83, 11.43, 5.89], [9.7, 6.33, 7.91], [2.74, 1.15, 3.0], [8.68, 9.67, 1.9], [2.53, 0.29, 6.71], [7.55, 8.87, 7.26], [1.64, 2.67, 5.05], [1.69, 0.15, 9.29], [2.94, 5.87, 8.41], [6.2, 9.98, 0.72], [4.67, 3.63, 9.96], [5.52, 8.85, 5.13], [0.04, 1.18, 7.1], [3.7, 10.22, 10.75], [9.42, 7.0, 3.41], [5.0, 7.6, 7.41], [5.68, 0.7, 10.44], [0.44, 9.94, 7.45], [8.17, 9.25, 4.7], [2.82, 1.72, 11.11], [1.25, 5.35, 6.18], [9.17, 4.6, 1.41], [6.52, 5.29, 0.68], [4.73, 5.36, 2.81], [4.5, 7.63, 0.9], [6.42, 2.1, 8.14], [4.87, 2.83, 1.17], [5.57, 4.71, 7.27], [2.83, 9.12, 8.25], [2.38, 3.63, 2.14], [2.06, 6.31, 1.8], [10.26, 11.38, 9.27], [6.92, 3.29, 2.75], [10.84, 3.72, 6.73], [0.38, 11.06, 5.03], [0.58, 9.23, 10.27], [2.16, 3.0, 7.85], [7.23, 0.9, 1.57], [7.42, 2.91, 11.19], [5.39, 6.24, 9.87], [5.59, 1.24, 3.66], [11.31, 8.63, 1.48], [8.87, 3.98, 4.43], [0.32, 5.04, 8.89], [5.82, 9.09, 9.57], [0.14, 2.46, 9.56], [10.97, 0.13, 2.5], [8.74, 0.35, 4.03], [9.91, 1.93, 0.07], [7.64, 6.63, 5.7], [0.89, 7.37, 4.17], [8.94, 1.67, 6.6], [4.5, 2.01, 6.18], [2.62, 9.46, 5.17], [10.33, 8.29, 6.08], [6.53, 7.93, 2.68], [4.95, 10.72, 7.68], [10.46, 6.85, 10.49], [0.35, 4.21, 0.36]]}}, "density": {"method": "The volume that VASP's r²SCAN gave after the learned potential's quench.", "known_error": "Against 31 measured amorphous metals it was 3% high on average, and its root-mean-square error in a change was 9%.", "g_per_cm3": 14.3}, "resistivity": {"method": "Calculated by the Kubo–Greenwood formula, in r²SCAN without spin, by our plane-wave PAW DFT code, at 500 eV on a shifted 3×3×3 mesh. The formula's delta function is broadened to a half-width of 0.1 eV at 1/e of its height. The conductivity is averaged over the axes. The structure is VASP's relaxed one, with no thermal motion, so the temperature enters only by the Fermi function. Spin–orbit coupling, localisation beyond the cell, and a real sample's impurities, voids and surfaces are left out.", "known_error": "It narrowly missed our bar on 93 measured amorphous metals with under 40% of Mn, Fe and Co. It was about 10% low on average, and the root-mean-square error of the logarithm was 26% (32% among films), against 53% for one constant. By a split made afterwards, the 71 that are based on transition metals give 21% against 28%, with 83% of clearly different pairs in the right order, where our bar is 85%. All ten that measure over 300 µΩ cm came out at 0.4 to 0.7 of that. Only one of the 93 held nitrogen, and none was a boride or phosphide of an early transition metal.", "cautions": ["Some of these results are doubtful; see the notes after them."], "at_300_k_microohm_cm": 177.0, "at_other_broadenings_microohm_cm": {"0.05 eV": 196.0, "0.2 eV": 166.0, "0.4 eV": 160.0}, "notes_on_the_results": {"cautions": ["In this cell, the program found no broadening at which the conductivity is level at 300 K.", "Among the checked alloys that were calculated at 100 to 200 µΩ cm, one constant did as well as this method (22%), so a small difference from another such alloy may not be real."]}}, "density_of_states": {"method": "Our sums over the same levels, in r²SCAN without spin, by our plane-wave PAW DFT code, each broadened by exp(−x²/s²) with s = 0.15 eV, and counting both spins.", "known_error": "It wasn't checked against measurements. A measured Sommerfeld coefficient is larger than the bare one, by the electrons' coupling to vibrations and spins.", "at_the_fermi_level_per_ev_and_atom": 0.51}, "run_times": ["r²SCAN ground state and Kubo–Greenwood sums in our DFT code (100 atoms): 227 s on 16 vCPUs (AMD EPYC)."]}